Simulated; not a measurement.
{"subject": "Segregation of Ta to the coincidence interface of Cu(111) with Si-terminated 3C-SiC(111)", "series": ["Guests at the coincidence interface of Cu(111) with Si-terminated 3C-SiC(111), in which the guest changes", "Ta at the interfaces of Cu (fcc), in which the other material or the faces that meet changes"], "method": "Plane-wave PAW r²SCAN, at a cutoff of 450 eV, with no spin–orbit coupling, zero-point energy or entropy. The periodic cell has 163 sites and one guest for every 0.72 nm² of the interface, 9.1 Å from its images. Its size is fixed, and its second interface, whose atoms are held, is 14.4 Å away across the Cu. The learned potential PET-MAD proposed forms at the interface from 25 starts. r²SCAN relaxed 7 of those forms, mostly the likeliest to be lowest. The perfect crystal, in a cell of 108 sites, was searched likewise. The starts had the guest both on sites and in holes, and an atom that it replaces goes to the perfect crystal. A guest beside a vacancy wasn't tried, and a large one may lie lower there. Nor was it tried on the sites of the SiC or inside that, where it may lie lower. Relaxations ran to 0.015 eV/Å, looser than the program's default, on 6 k-points with a Gaussian smearing of 0.25 eV. Each energy is a single point on 34 k-points, at a smearing of 0.15 eV, with a search for lower electronic states, extrapolated to no smearing. In those the program solves a few k-points and interpolates to the rest, which isn't its default, and the search's trials take a coarser mesh. The other cells' meshes are about as dense. The other methods are such single points on r²SCAN's lowest structures, scaled to their own volume of Cu: PBEsol (390 eV, lengths × 0.9964) and RPBE (390 eV, lengths × 1.0269). Neighbours are an element's atoms up to 1.25 times as far as its nearest. A segregation energy is a form's energy less that of the guest's lowest form in the perfect crystal, so a negative one means that the interface binds it. Whether the guest would dissolve or precipitate isn't tested.", "known_errors": "In our tests on 6 cases at interfaces, twice the area moved the lowest segregation energy by 0.04 eV on average (8% of the mean size, and at most 0.11 eV), and the change in the work of separation by 0.07 eV on average (8% of the mean size, and at most 0.18 eV). Harder searches on other potentials found a form over 0.05 eV lower, in the bulk or at the interface, in none of 20 random cases, and on the faces in 4 of 20. None of those tests had a compound wire or SiO2. ", "lab_check": "Too few measurements could be compared to pass or fail our segregation energies at interfaces. Against the only one, a loosely measured enthalpy at Al's interface with Al₂O₃, r²SCAN bound the guest too weakly, by 57% of the measured size.", "clean_interface": {"method": "r²SCAN", "surface_cells_of_wire_and_partner": [13, 9], "angle_between_their_shortest_lattice_vectors_deg": 13.9, "wire_strain_percent": 0, "partner_principal_strains_percent": [-1.4, -1.4], "wire_thickness_A": 14.4, "partner_thickness_A": 10.3, "wire_atoms_in_a_full_layer": 13, "wire_atoms_added_at_the_interface": 0, "wires_outer_layers": [{"atoms": 13, "spacing_from_the_partners_first_layer_A": 2.2}], "pairs_across_the_interface": {"Cu-C": {"shortest_A": 2.81}, "Cu-Si": {"shortest_A": 2.33, "within_2.92_A": {"pairs_per_nm2": 26.4, "mean_A": 2.55}}}, "work_of_separation_J_m2": 3.3, "work_of_parting_one_layer_within_the_wire_J_m2": 2.95, "found_by": "learned potentials' searches over translations and the number of the wire's atoms, with the lowest forms relaxed in r²SCAN. The orientation and termination were chosen, and the interface was kept sharp."}, "in_the_perfect_crystal": [{"form": "in place of Cu", "r²SCAN": {"site_without_the_guest": {"neighbours": "12 Cu at a mean 2.53 Å", "Voronoi_volume_A3": 11.4}, "guest_to_neighbours_A": {"Cu": [2.59, 2.59, 2.59, 2.59, 2.59, 2.59, 2.59, 2.59, 2.59, 2.59, 2.59, 2.59]}, "guest_Voronoi_volume_A3": 12.3, "largest_move_of_the_host_A": 0.06, "guest_Bader_charge_e": 1.18, "guest_Hirshfeld_moment_muB": 0.0}, "PBEsol": {"guest_Hirshfeld_moment_muB": 0.0}, "RPBE": {"guest_Hirshfeld_moment_muB": 0.0}}], "at_the_interface": [{"form": "in place of Cu, 1.0 Å from the plane", "such_places_per_nm2": 4.17, "r²SCAN": {"site_without_the_guest": {"neighbours": "9 Cu at a mean 2.56 Å, 3 Si at a mean 2.78 Å and 1 C at a mean 2.81 Å", "Voronoi_volume_A3": 12.4}, "guest_off_that_site_A": 0.33, "guest_to_neighbours_A": {"C": [2.53], "Cu": [2.56, 2.56, 2.59, 2.62, 2.62, 2.66, 2.7, 2.7, 2.74], "Si": [2.66, 2.68, 2.77]}, "guest_Voronoi_volume_A3": 12.9, "largest_move_of_the_host_A": 0.31, "guest_Bader_charge_e": 1.18, "guest_Hirshfeld_moment_muB": 0.0, "segregation_energy_eV": -1.07}, "PBEsol": {"guest_Hirshfeld_moment_muB": 0.0}, "RPBE": {"guest_Hirshfeld_moment_muB": 0.0}}, {"form": "in place of Cu, 0.9 Å from the plane", "such_places_per_nm2": 4.17, "r²SCAN": {"site_without_the_guest": {"neighbours": "1 Si at a mean 2.38 Å, 9 Cu at a mean 2.53 Å and 3 C at a mean 3.47 Å", "Voronoi_volume_A3": 12.3}, "guest_off_that_site_A": 0.65, "guest_to_neighbours_A": {"Cu": [2.51, 2.55, 2.62, 2.62, 2.62, 2.65, 2.71, 2.74, 2.74], "C": [2.56], "Si": [2.59, 2.76, 2.83]}, "guest_Voronoi_volume_A3": 13.0, "largest_move_of_the_host_A": 0.61, "guest_Bader_charge_e": 1.17, "guest_Hirshfeld_moment_muB": 0.0, "segregation_energy_eV": -0.75}}, {"form": "in place of Cu, 0.9 Å from the plane (the roomiest site)", "such_places_per_nm2": 4.17, "r²SCAN": {"site_without_the_guest": {"neighbours": "9 Cu at a mean 2.54 Å, 3 Si at a mean 2.83 Å and 3 C at a mean 3.37 Å", "Voronoi_volume_A3": 12.4}, "guest_off_that_site_A": 0.7, "guest_to_neighbours_A": {"Cu": [2.52, 2.57, 2.58, 2.58, 2.65, 2.66, 2.68, 2.72, 2.78], "C": [2.6], "Si": [2.6, 2.67, 2.98]}, "guest_Voronoi_volume_A3": 13.1, "largest_move_of_the_host_A": 0.69, "guest_Bader_charge_e": 1.16, "guest_Hirshfeld_moment_muB": 0.0, "segregation_energy_eV": -0.48}}, {"form": "in place of Cu, 3.2 Å from the plane", "such_places_per_nm2": 1.39, "r²SCAN": {"site_without_the_guest": {"neighbours": "12 Cu at a mean 2.53 Å", "Voronoi_volume_A3": 11.5}, "guest_to_neighbours_A": {"Cu": [2.58, 2.58, 2.58, 2.59, 2.59, 2.59, 2.59, 2.59, 2.59, 2.61, 2.61, 2.61]}, "guest_Voronoi_volume_A3": 12.3, "largest_move_of_the_host_A": 0.08, "guest_Bader_charge_e": 1.16, "guest_Hirshfeld_moment_muB": 0.0, "segregation_energy_eV": -0.19}}, {"form": "in place of Cu, 3.2 Å from the plane", "such_places_per_nm2": 4.17, "r²SCAN": {"site_without_the_guest": {"neighbours": "12 Cu at a mean 2.54 Å", "Voronoi_volume_A3": 11.6}, "guest_to_neighbours_A": {"Cu": [2.57, 2.57, 2.57, 2.58, 2.58, 2.6, 2.62, 2.63, 2.64, 2.64, 2.66, 2.66]}, "guest_Voronoi_volume_A3": 12.6, "largest_move_of_the_host_A": 0.2, "guest_Bader_charge_e": 1.18, "guest_Hirshfeld_moment_muB": 0.0, "segregation_energy_eV": -0.18}}, {"form": "in place of Cu, 3.2 Å from the plane (the tightest site)", "such_places_per_nm2": 4.17, "r²SCAN": {"site_without_the_guest": {"neighbours": "12 Cu at a mean 2.53 Å", "Voronoi_volume_A3": 11.4}, "guest_to_neighbours_A": {"Cu": [2.56, 2.58, 2.58, 2.58, 2.59, 2.59, 2.59, 2.6, 2.6, 2.6, 2.6, 2.63]}, "guest_Voronoi_volume_A3": 12.3, "largest_move_of_the_host_A": 0.13, "guest_Bader_charge_e": 1.15, "guest_Hirshfeld_moment_muB": 0.0, "segregation_energy_eV": -0.18}}], "lowest_form": {"segregation_energy_eV": {"r²SCAN": -1.07, "PBEsol": -1.03, "RPBE": -0.99}, "agreement": "The methods agree on the sign. In r²SCAN, PBEsol and RPBE the interface binds the guest. They span 0.08 eV, or 7% of the largest."}, "cohesion": {"method": "The cell is parted between its two materials by 13 Å of vacuum, with a dipole correction, and relaxed. The change in the work of separation is the guest's energy on the faces less that in its lowest form at the interface (Rice and Wang's measure), so a positive one strengthens it and a negative one embrittles it. This is ideal brittle parting, with no plasticity, and it matters only as far as the guest gathers there. r²SCAN relaxed 3 of the potential's forms on the faces. The two materials stay joined at the cell's second interface.", "lab_check": "This sort missed its lab check, of the sign of a guest's effect on adhesion. With the guest in the lowest form that counted on either face, r²SCAN (in some cases r²SCAN+rVV10) had the right sign in 12 of 13 cases where it lowers a measured adhesion, and in 6 of 11 where it raises one (3 of 11 before we found values on oxides' faces unsound, and stopped counting them). With the guest kept on the wire's face those were 9 of 13 and 9 of 11. Most of the measurements are loose, and a bare face can be far more reactive than a real one.", "doubts": ["Some of these results are doubtful; see the notes after them."], "with_the_guest_on_the_face_of_the_wire": {"form": "in place of Cu, 1.9 Å beneath the outermost plane of the face of Cu", "r²SCAN": {"site_without_the_guest": {"neighbours": "12 Cu at a mean 2.52 Å", "Voronoi_volume_A3": 11.4}, "guest_to_neighbours_A": {"Cu": [2.55, 2.55, 2.55, 2.58, 2.58, 2.58, 2.58, 2.58, 2.58, 2.66, 2.66, 2.66]}, "guest_Voronoi_volume_A3": 12.3, "largest_move_of_the_host_A": 0.19, "guest_Bader_charge_e": 1.2, "guest_Hirshfeld_moment_muB": 0.0, "change_in_work_function_eV": -0.05, "segregation_energy_eV": -0.27}, "PBEsol": {"guest_Hirshfeld_moment_muB": 0.0}, "RPBE": {"guest_Hirshfeld_moment_muB": 0.0}, "change_in_work_of_separation_eV_per_guest": {"r²SCAN": 0.79, "PBEsol": 0.77, "RPBE": 0.76}, "at_this_coverage": {"r²SCAN": {"J_m2": 0.18, "percent_of_the_clean_work": 5.3}}, "agreement": "The methods agree on the sign. In r²SCAN, PBEsol and RPBE it raises the work of separation of the interface. They span 0.03 eV, or 4% of the largest."}, "with_the_guest_on_the_face_of_the_other_material": {"form": "added, 1.8 Å beyond the outermost plane of the face of SiC", "r²SCAN": {"guest_to_neighbours_A": {"C": [2.43], "Si": [2.47, 2.48, 2.48]}, "largest_move_of_the_host_A": 0.05, "guest_Bader_charge_e": 0.57, "guest_Hirshfeld_moment_muB": 1.45, "change_in_work_function_eV": -1.31, "segregation_energy_eV": 0.29}, "PBEsol": {"guest_Hirshfeld_moment_muB": 1.14}, "RPBE": {"guest_Hirshfeld_moment_muB": 1.44}, "change_in_work_of_separation_eV_per_guest": {"r²SCAN": 1.36, "PBEsol": 1.38, "RPBE": 1.29}, "at_this_coverage": {"r²SCAN": {"J_m2": 0.3, "percent_of_the_clean_work": 9.2}}, "agreement": "The methods agree on the sign. In r²SCAN, PBEsol and RPBE it raises the work of this parting, which isn't the easiest. They span 0.09 eV, or 7% of the largest."}, "notes_on_the_results": {"doubts": ["In r²SCAN, PBEsol and RPBE, on the faces, the cell without the guest is magnetic, and the guest can change its moments.", "The clean Cu parts more easily within itself, so this isn't where the joint would break, and its own atoms may also gain by staying on the other face."]}}, "structure": {"about": "The lowest form at the interface, relaxed in r²SCAN, in Å, from the guest outwards. The interface is normal to z.", "cell": [[8.849, 2.189, 0.0], [-6.32, 6.568, 0.0], [0.0, 0.0, 24.691]], "atoms": "Ta 0.00 0.00 0.00; C 0.11 -0.07 2.53; Cu 2.55 -0.02 -0.24; Cu -1.36 -2.16 -0.26; Cu 1.26 -2.26 -0.20; Cu -1.30 2.27 -0.17; Cu 1.28 2.28 -0.15; Cu -2.65 0.07 -0.21; Si -0.30 1.70 2.02; Si -1.19 -1.33 2.00; Cu -0.05 -1.41 -2.30; Cu 1.20 0.79 -2.28; Cu -1.33 0.78 -2.27; Si 1.84 -0.58 1.99; Cu 2.46 -1.42 -2.32; Cu -0.07 2.96 -2.30; Cu -2.59 -1.39 -2.33; Si -3.23 0.91 1.99; C -1.99 2.13 2.68; C -2.84 -0.80 2.66; C 0.99 2.87 2.67; C -0.70 -3.00 2.67; Si 2.66 2.36 1.99; C 3.07 0.66 2.66; Si 0.98 -3.48 1.97; C 2.24 -2.27 2.65; Cu 3.80 -2.19 -0.30; Cu -3.82 2.18 -0.20; Cu 1.20 -3.61 -2.31; Cu 3.71 0.78 -2.35; Cu -1.33 -3.58 -2.34; Cu 2.44 2.99 -2.31; Si 0.13 -0.07 4.51; Cu -2.60 2.94 -2.33; Cu 1.16 -0.65 -4.37; Cu -3.88 0.77 -2.32; Cu -0.11 1.52 -4.37; Cu -1.36 -0.65 -4.38; Cu 5.00 0.05 -0.33; Si 4.75 0.17 1.99; Cu -5.16 0.03 -0.25; Si 3.93 -2.75 1.99; Cu -0.10 -2.84 -4.39; Cu 2.41 1.54 -4.39; Cu -2.64 1.52 -4.38; C -1.54 0.41 5.15; Si -1.97 2.12 4.56; Si -2.82 -0.81 4.55; C 1.40 1.13 5.15; Si 0.99 2.85 4.56; C 0.56 -1.77 5.15; Si -0.70 -3.00 4.55; Si 3.09 0.65 4.54; Si 2.25 -2.27 4.54; Cu 4.99 -1.41 -2.36; Cu 2.42 -2.85 -4.37; C -4.92 1.39 2.66; Cu 3.68 -0.66 -4.39; Cu -2.63 -2.84 -4.39; Cu 1.15 3.72 -4.37; Cu -1.37 3.71 -4.38; Cu -3.90 -0.66 -4.38; C 5.19 -1.53 2.65; C -0.70 3.33 5.18; C -2.39 -2.51 5.17; C 3.51 -1.05 5.17; Cu -0.14 0.09 -6.45; Cu 6.31 -2.13 -0.29; Cu -6.35 2.27 -0.21; Si -4.92 1.38 4.55; C -3.66 2.60 5.18; C -4.50 -0.32 5.17; Cu 2.38 0.09 -6.44; Cu 1.13 -2.10 -6.45; Cu -1.40 -2.09 -6.45; Cu 1.11 2.29 -6.44; Cu -5.17 1.53 -4.38; Cu -1.41 2.27 -6.44; Cu -2.68 0.09 -6.44; Si 5.20 -1.54 4.54; Si -1.53 0.40 7.06; Si 1.41 1.13 7.06; Si 0.57 -1.78 7.06; Si 6.89 -2.01 1.99; Cu 3.65 -2.11 -6.44; Si -0.69 3.32 7.07; C -0.27 1.62 7.68; Si -2.38 -2.52 7.06; C -1.11 -1.31 7.68; Cu -3.94 2.28 -6.44; C 1.84 -0.57 7.69; Si 3.52 -1.06 7.06; Cu 4.91 0.09 -6.44; Cu -5.20 0.10 -6.44; Si -3.64 2.59 7.08; Si -4.49 -0.33 7.06; C -3.22 0.88 7.69; C 2.68 2.35 7.69; C 0.99 -3.49 7.70; C -6.60 1.87 5.19; Cu 1.08 0.84 -8.49; Cu -0.17 -1.35 -8.51; Cu -1.45 0.84 -8.49; Cu 2.36 -1.35 -8.51; Cu -0.19 3.04 -8.49; Cu -2.71 -1.35 -8.50; C 4.79 0.16 7.68; C 3.94 -2.76 7.69; Cu 6.18 -2.09 -6.44; Cu 3.61 0.84 -8.50; Cu 1.08 -3.54 -8.52; Cu -1.45 -3.52 -8.51; Cu 2.34 3.04 -8.50; Cu -6.47 2.28 -6.44; Cu -2.72 3.02 -8.50; Cu -3.99 0.84 -8.51; Si -0.26 1.61 9.59; Si -1.09 -1.31 9.59; Si 1.86 -0.57 9.60; Si -6.59 1.87 7.08; Cu 4.88 -1.35 -8.50; Si -3.21 0.87 9.60; C 0.17 -0.09 10.16; Si 2.69 2.35 9.59; Si 1.01 -3.50 9.61; C 6.89 -2.02 7.69; C -1.95 2.09 10.16; C 1.00 2.83 10.16; C -2.78 -0.84 10.21; Cu 1.07 -0.60 -10.57; Cu -0.22 1.59 -10.55; Cu -1.47 -0.60 -10.56; C -0.68 -3.01 10.22; C 3.13 0.65 10.21; Si 4.80 0.15 9.57; C 2.27 -2.28 10.22; Si 3.95 -2.77 9.59; Cu 2.30 1.61 -10.56; Cu -0.21 -2.77 -10.59; Cu -2.77 1.56 -10.56; Cu 3.58 -0.61 -10.57; Cu 2.31 -2.81 -10.59; Cu -2.75 -2.77 -10.57; Cu 1.03 3.81 -10.56; Cu -4.03 -0.60 -10.56; C -4.89 1.37 10.22; C 5.20 -1.55 10.21; Cu 4.82 -2.81 -10.56; Cu -5.30 1.60 -10.59; Si 6.90 -2.03 9.60; Cu -0.16 0.14 12.11; Cu 1.08 -2.02 12.02; Cu -1.48 -2.07 12.03; Cu 2.34 0.24 12.08; Cu -2.74 0.04 12.08; Cu 0.97 2.43 12.11; Cu -1.58 2.27 12.11; Cu 3.49 -2.06 12.03; Cu -4.07 2.27 12.02; Cu 4.80 0.15 12.03; Cu -5.31 0.20 12.03; Cu 5.95 -2.02 12.08; Cu -6.63 2.39 12.02"}, "run_times": ["relaxations with the learned potential PET-MAD, which propose the guest's sites, 3 runs (108 to 163 atoms): 129 to 329 s each on 16 vCPUs (AMD EPYC).", "r²SCAN relaxation, 8 runs (108 to 163 atoms): 95 to 927 s each on 8 vCPUs (AMD EPYC, Intel Xeon).", "r²SCAN single point, with a search for lower electronic states, in the DFT code, 2 runs (108 atoms): 354 to 634 s each on 16 vCPUs (AMD EPYC).", "PBEsol stresses of the perfect crystal, for its lattice, in the DFT code (1 atoms): 4 s on 16 vCPUs (AMD EPYC).", "PBEsol single point, with a search for lower electronic states, in the DFT code, 2 runs (108 atoms): 428 to 2,362 s each on 8 vCPUs (AMD EPYC, Intel Xeon).", "RPBE stresses of the perfect crystal, for its lattice, in the DFT code (1 atoms): 5 s on 16 vCPUs (AMD EPYC).", "RPBE single point, with a search for lower electronic states, in the DFT code, 2 runs (108 atoms): 426 to 595 s each on 8 vCPUs (AMD EPYC, Intel Xeon).", "r²SCAN relaxation, 7 runs (163 atoms): 460 to 736 s each on 16 vCPUs (AMD EPYC 9755).", "r²SCAN single point, with a search for lower electronic states, in the DFT code, 2 runs (163 atoms): 42 to 86 s each on one H200.", "r²SCAN single point, with a search for lower electronic states, in the DFT code, 6 runs (163 atoms): 315 to 1,386 s each on 32 vCPUs (AMD EPYC 9755, Intel Xeon).", "PBEsol single point, with a search for lower electronic states, in the DFT code, 4 runs (163 to 164 atoms): 24 to 70 s each on one H100.", "PBEsol single point, with a search for lower electronic states, in the DFT code, 2 runs (163 atoms): 23 to 76 s each on one H200.", "RPBE single point, with a search for lower electronic states, in the DFT code, 4 runs (163 to 164 atoms): 28 to 79 s each on one H100.", "RPBE single point, with a search for lower electronic states, in the DFT code, 2 runs (163 atoms): 25 to 63 s each on one H200.", "r²SCAN relaxation (163 atoms): 30 s on one H200.", "r²SCAN relaxation, 4 runs (163 to 164 atoms): 18 to 42 s each on one H100.", "r²SCAN single point, with a search for lower electronic states, in the DFT code, 3 runs (163 to 164 atoms): 90 to 142 s each on one H100."]}